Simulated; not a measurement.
{"material": "A free film of monoclinic (P2₁/c) ZrO2 with (-111) faces, 6 layers of cations thick, at its crystal's own lattice, with 2 × (H2O taken up) on each face of the cell, doped with 1 × (2 N for O and 1 O vacancy) in the cell", "series": ["A free film of monoclinic (P2₁/c) ZrO2 with (-111) faces, 6 layers of cations thick, at its crystal's own lattice, with both faces ended alike, doped with 1 × (2 N for O and 1 O vacancy) in the cell. What changes is the ending.", "A free film of a compound in the phase monoclinic (P2₁/c) with (-111) faces, 6 layers of cations thick, at its crystal's own lattice, with 2 × (H2O taken up) on each face of the cell, doped with 1 × (2 N for O and 1 O vacancy) in the cell. What changes is the compound.", "A free film of monoclinic (P2₁/c) ZrO2 with (-111) faces, 6 layers of cations thick, at its crystal's own lattice, with 2 × (H2O taken up) on each face of the cell, doped with 1 × (a dopant's neutral group) in the cell. What changes is the dopant.", "A free film of ZrO2, 6 layers of cations thick, with 4 in each, at its crystal's own lattice, with 2 × (H2O taken up) on each face of the cell, doped with 1 × (2 N for O and 1 O vacancy) in the cell. What changes is the phase and its face."], "method": "Plane-wave PAW DFT in VASP 6.6.1, with static nuclei and a 600 eV cutoff, on a neutral periodic film of Zr24O49H8N2 with 14 Å of vacuum and a dipole correction. It was cut from the crystal's r²SCAN+rVV10 structure (indexed on a cell of 5.130, 5.234 and 5.291 Å at 90.0°, 99.1° and 90.0°), with a face of 6.760 × 7.328 Å at 63.6°. Energies are on a 1×2 k-mesh that is shifted off Γ. Levels are on a 2×2 one with Γ, which can miss a band's edge, and so are HSE06's energies, as differences from r²SCAN+rVV10's. One-shot HSE06 is HSE06's energy and levels on r²SCAN+rVV10's orbitals, without self-consistency. There is no vibrational energy, substrate or electrode. The cell has 24 cation sites, 4 in each layer, so the dopants aren't dilute. At each depth the learned potential PET-MAD, with an electrostatic term of ours, searched their sites and surroundings, from the undoped film's r²SCAN+rVV10 structure. The dopants stay in the named layers of cations, or for an anion beside them, and anything that only balances their charge may lie about a layer further. The middle is only 2 layers under a face's, so it isn't the bulk. It is both central layers, which dopants may share, so the sign of the vacuum's step there can depend on which the search took. The faces' water and hydroxyls start as in the undoped film. Their protons may move, and their O may be replaced or taken, but they weren't otherwise searched again. A vacancy is the undoped film's site that ends empty, so one at an adsorbed water's or hydroxyl's place means that this has filled the vacancy in the lattice. r²SCAN+rVV10 relaxed the lowest few, with every atom free and steps from PET-MAD, and the other functionals' values are single points on the lowest that keeps the phase, or failing that the lowest. For the solution energy the undoped film takes up 2 NH3 and gives off 3 H2O, with molecules as free ones at 0 K. By our own mark, a doped film keeps its phase if the bonds of the half of its cations that lie furthest from the dopants are, as vectors, within 0.16 Å of the undoped film's on average.", "known_errors": ["r²SCAN+rVV10's segregation energies, against 4 estimated from annealed surfaces (Y in ZrO2 and Al2O3, Ca in MgO and Mg in Al2O3): 143% off on average (our mark is 50%), and 3 are too large in size; 4 of 4 have the right sign. This missed our marks. Their trends across dopants, and the solution energies, are unchecked.", "The crystals' ionisation energies in HSE06, one-shot or self-consistent, against 9 from photoemission on oxides and GaN: 7% off on average (our mark is 10%), and 3 are too large in size; the changes between them are 71% off (mark 50%), and 24 of 27 go the right way. This missed our marks.", "A search with twice the effort, from another seed, found a lower form, by over 0.05 eV a cell, in 3 of 35 of the dopants' depths that keep their phase. The largest gain was 1.05 eV a cell, or 70% of their mean solution energy.", "With hydrogen on the faces, the levels depend on which of several nearly tied arrangements is lowest. In 33 of our first 94 watered films with several forms, those within 0.1 eV of each other differed by over 0.5 eV in the vacuum's step, and by up to 1.9 eV, or 30% of an ionisation energy.", "In PBEsol, Quantum ESPRESSO's energies for each area differ from VASP's by 1.1% on average, in 82 of our bare films.", "On average over the 319 of our bare ZrO2 films that had both, one-shot HSE06 differs from self-consistent HSE06 by 0.2% in the energy for each area, +0.05 eV (+0.6%) in the ionisation energy and +0.12 eV (+2.4%) in the gap.", "A dopant's own empty level may be further off. One-shot gaps are wider than self-consistent ones by 10% in TiO2, 32% in CeO2, and within 5% of them in our other compounds that had both.", "A doped film often has several nearly tied forms, and which is lowest can change the vacuum's step by 1 eV, or as much as its whole size."], "thickness_at_the_crystal's_density_nm": 1.9, "segregation_energy_eV_per_N": {"about": "The film's energy with the dopants there, over that with them in its middle.", "in the top layer": {"r²SCAN+rVV10": -2.064, "r²SCAN": -2.027, "PBEsol": -1.787, "LDA": -1.876, "one-shot HSE06": -1.906, "methods_agree_on_the_sign": "yes"}, "in the second layer": {"r²SCAN+rVV10": -0.034, "r²SCAN": -0.026, "PBEsol": -0.041, "LDA": -0.053, "one-shot HSE06": -0.013, "methods_agree_on_the_sign": "too close to tell"}}, "about_the_edges": "Against the vacuum beside each face. The film's own edges are its last filled and first empty levels, wherever in the film they lie.", "the_undoped_film's_own_edges_eV": {"r²SCAN+rVV10": {"top": {"ionisation_energy": 6.61, "electron_affinity": 2.41}, "bottom": {"ionisation_energy": 6.61, "electron_affinity": 2.41}, "gap": 4.2}, "one-shot HSE06": {"top": {"ionisation_energy": 7.34, "electron_affinity": 1.97}, "bottom": {"ionisation_energy": 7.34, "electron_affinity": 1.97}, "gap": 5.37}}, "about_the_sites": "Coordinations are Hoppe's effective ones, with their weighted bond lengths, and charges are Bader's. A vacancy's place is the undoped film's O site that is left over when the others are paired with the doped film's anions. Those often move so that two or more sites share the vacancy, and another of them, a few Å away, could then as well have been given.", "with_the_dopants": {"in the top layer": {"search": "PET-MAD relaxed 1455 starts, of which 0 left the phase, and r²SCAN+rVV10 relaxed 2. The others ended +0.17 eV from this one.", "r²SCAN+rVV10_change_in_the_bonds_far_from_them_A": 0.0, "that_change_in_each_layer_from_the_top_A": [0.33, 0.05, 0.02, 0.01, 0.0, 0.0], "solution_energy_eV_per_N": {"r²SCAN+rVV10": 1.182, "r²SCAN": 1.149, "PBEsol": 1.088, "LDA": 1.251, "one-shot HSE06": 1.049, "methods_agree_on_the_sign": "yes"}, "change_from_the_undoped_film_in_the_top's_vacuum_over_the_bottom's_eV": {"r²SCAN+rVV10": -0.83, "r²SCAN": -0.84, "PBEsol": -0.82, "LDA": -0.84}, "the_film's_own_edges_eV": {"r²SCAN+rVV10": {"top": {"ionisation_energy": 5.69, "electron_affinity": 1.58}, "bottom": {"ionisation_energy": 6.53, "electron_affinity": 2.42}, "gap": 4.11}, "one-shot HSE06": {"top": {"ionisation_energy": 6.39, "electron_affinity": 1.15}, "bottom": {"ionisation_energy": 7.23, "electron_affinity": 1.98}, "gap": 5.25}}, "r²SCAN+rVV10_sites": [{"what": "N", "depth_under_the_top_layer_A": -1.52, "as": "1 NH2 on 2 cations at 2.30 Å, -0.63 e"}, {"what": "N", "depth_under_the_top_layer_A": -1.79, "distances_to_those_before_A": [3.66], "as": "1 NH2 on 2 cations at 2.36 Å, -0.64 e"}, {"what": "O vacancy", "depth_under_the_top_layer_A": -2.33, "distances_to_those_before_A": [3.37, 3.54]}]}, "in the second layer": {"search": "PET-MAD relaxed 1238 starts, of which 0 left the phase, and r²SCAN+rVV10 relaxed 5. Of PET-MAD's starts, 1 came from the forms that like dopants or hosts take. The others ended +0.16, +0.17, +0.19 and +0.23 eV from this one.", "r²SCAN+rVV10_change_in_the_bonds_far_from_them_A": 0.01, "that_change_in_each_layer_from_the_top_A": [0.16, 0.43, 0.04, 0.02, 0.01, 0.01], "solution_energy_eV_per_N": {"r²SCAN+rVV10": 3.212, "r²SCAN": 3.15, "PBEsol": 2.834, "LDA": 3.075, "one-shot HSE06": 2.941, "methods_agree_on_the_sign": "yes"}, "change_from_the_undoped_film_in_the_top's_vacuum_over_the_bottom's_eV": {"r²SCAN+rVV10": 0.23, "r²SCAN": 0.23, "PBEsol": 0.21, "LDA": 0.21}, "the_film's_own_edges_eV": {"r²SCAN+rVV10": {"top": {"ionisation_energy": 6.45, "electron_affinity": 3.11}, "bottom": {"ionisation_energy": 6.22, "electron_affinity": 2.88}, "gap": 3.34}, "one-shot HSE06": {"top": {"ionisation_energy": 7.07, "electron_affinity": 2.71}, "bottom": {"ionisation_energy": 6.84, "electron_affinity": 2.48}, "gap": 4.36}}, "r²SCAN+rVV10_sites": [{"what": "O vacancy", "depth_under_the_top_layer_A": 2.99}, {"what": "N", "depth_under_the_top_layer_A": 2.43, "distances_to_those_before_A": [4.01], "as": "1 N on 4 cations at 2.10 Å, -1.65 e"}, {"what": "N", "depth_under_the_top_layer_A": 2.4, "distances_to_those_before_A": [2.26, 3.71], "as": "1 N on 4 cations at 2.18 Å, -1.73 e"}]}, "in the middle": {"search": "PET-MAD relaxed 858 starts, of which 4 left the phase, and r²SCAN+rVV10 relaxed 5. The others ended +0.17, +0.17, +0.18 and +0.22 eV from this one.", "r²SCAN+rVV10_change_in_the_bonds_far_from_them_A": 0.03, "that_change_in_each_layer_from_the_top_A": [0.07, 0.15, 0.43, 0.03, 0.01, 0.0], "solution_energy_eV_per_N": {"r²SCAN+rVV10": 3.246, "r²SCAN": 3.177, "PBEsol": 2.875, "LDA": 3.128, "one-shot HSE06": 2.954, "methods_agree_on_the_sign": "yes"}, "change_from_the_undoped_film_in_the_top's_vacuum_over_the_bottom's_eV": {"r²SCAN+rVV10": 0.23, "r²SCAN": 0.23, "PBEsol": 0.21, "LDA": 0.2}, "the_film's_own_edges_eV": {"r²SCAN+rVV10": {"top": {"ionisation_energy": 6.54, "electron_affinity": 3.18}, "bottom": {"ionisation_energy": 6.31, "electron_affinity": 2.95}, "gap": 3.36}, "one-shot HSE06": {"top": {"ionisation_energy": 7.15, "electron_affinity": 2.79}, "bottom": {"ionisation_energy": 6.92, "electron_affinity": 2.56}, "gap": 4.36}}, "r²SCAN+rVV10_sites": [{"what": "O vacancy", "depth_under_the_top_layer_A": 6.12}, {"what": "N", "depth_under_the_top_layer_A": 5.6, "distances_to_those_before_A": [4.01], "as": "1 N on 4 cations at 2.10 Å, -1.65 e"}, {"what": "N", "depth_under_the_top_layer_A": 5.59, "distances_to_those_before_A": [2.24, 3.71], "as": "1 N on 4 cations at 2.18 Å, -1.74 e"}]}}, "r²SCAN+rVV10_structure_with_the_dopants_in_the_top_layer": {"cell_A": [[6.76, 0.0, 0.0], [3.255, 6.566, 0.0], [0.0, 0.0, 34.9]], "fractional_positions": {"H": "0.2280 0.5377 0.7993; 0.9596 0.6659 0.7945; 0.4434 0.9600 0.7891; 0.5804 0.7109 0.7881; 0.9976 0.5159 0.2233; 0.4732 0.1725 0.2065; 0.7250 0.0202 0.2051; 0.1663 0.1157 0.2007", "N": "0.1046 0.6047 0.7798; 0.4853 0.8353 0.7722", "O": "0.8459 0.9818 0.7495; 0.1015 0.1515 0.7418; 0.4326 0.4870 0.7414; 0.8212 0.5222 0.7277; 0.4915 0.1587 0.7082; 0.0515 0.6915 0.7013; 0.4049 0.8131 0.6946; 0.7915 0.2235 0.6728; 0.1456 0.3430 0.6634; 0.7046 0.8629 0.6569; 0.3893 0.5107 0.6430; 0.1117 0.8887 0.6318; 0.7931 0.5353 0.6186; 0.3528 0.0595 0.6131; 0.7132 0.1779 0.6022; 0.0927 0.5858 0.5824; 0.4493 0.7104 0.5719; 0.0103 0.2325 0.5659; 0.6920 0.8801 0.5528; 0.4148 0.2553 0.5412; 0.0965 0.9030 0.5278; 0.6568 0.4259 0.5222; 0.0137 0.5486 0.5112; 0.3960 0.9546 0.4920; 0.7525 0.0778 0.4809; 0.3137 0.5990 0.4753; 0.9955 0.2469 0.4619; 0.7186 0.6228 0.4503; 0.4007 0.2705 0.4364; 0.9607 0.7928 0.4314; 0.3188 0.9136 0.4210; 0.6975 0.3263 0.4005; 0.0557 0.4463 0.3901; 0.6160 0.9670 0.3847; 0.2999 0.6137 0.3699; 0.0227 0.9908 0.3611; 0.7027 0.6398 0.3455; 0.2612 0.1631 0.3405; 0.6319 0.2678 0.3291; 0.9969 0.6979 0.3103; 0.3581 0.8213 0.3010; 0.9171 0.3428 0.2931; 0.5958 0.9814 0.2746; 0.3243 0.3646 0.2724; 0.0156 0.9991 0.2565; 0.5554 0.5397 0.2522; 0.9412 0.6480 0.2358; 0.2323 0.1816 0.2164; 0.6264 0.1638 0.2077", "Zr": "0.1997 0.8218 0.7405; 0.7431 0.2761 0.7282; 0.1770 0.3905 0.7272; 0.6951 0.8315 0.7185; 0.5050 0.2013 0.6476; 0.0320 0.6490 0.6398; 0.4643 0.7511 0.6367; 0.9952 0.1994 0.6270; 0.8096 0.5704 0.5568; 0.3368 0.0157 0.5492; 0.7699 0.1192 0.5447; 0.2961 0.5660 0.5371; 0.1138 0.9366 0.4661; 0.6395 0.3842 0.4581; 0.0747 0.4852 0.4538; 0.5991 0.9333 0.4464; 0.4187 0.3047 0.3745; 0.9423 0.7522 0.3682; 0.3762 0.8565 0.3634; 0.9031 0.3004 0.3549; 0.7114 0.6776 0.2842; 0.2369 0.1260 0.2756; 0.6816 0.2284 0.2706; 0.2046 0.6758 0.2678"}}, "run_times": ["a crystal's r²SCAN+rVV10 relaxation in VASP, with steps from PET-MAD (12 atoms): 274 s on 16 vCPUs (AMD EPYC).", "a search of the faces with the learned potential PET-MAD, 4 runs (72 to 84 atoms): 107 to 544 s each on 16 vCPUs (AMD EPYC, Intel Xeon).", "a film's r²SCAN+rVV10 relaxation in VASP, with steps from PET-MAD, 16 runs (72 to 84 atoms): 813 to 4,567 s each on 16 vCPUs (AMD EPYC, Intel Xeon).", "a search of the dopants' sites with the learned potential PET-MAD, 16 runs (83 atoms): 276 to 858 s each on 32 vCPUs (AMD EPYC, Intel Xeon).", "a film's single points in VASP, in r²SCAN+rVV10, r²SCAN, PBEsol and the LDA, with Bader's charges by critic2, 4 runs (83 to 84 atoms): 1,563 to 2,372 s each on 16 vCPUs (AMD EPYC, Intel Xeon).", "a film's one-shot HSE06 single point in VASP, after one in r²SCAN+rVV10, 4 runs (83 to 84 atoms): 1,287 to 1,835 s each on 32 vCPUs (AMD EPYC).", "a crystal's single points in VASP, in r²SCAN+rVV10, r²SCAN, PBEsol and the LDA, with Bader's charges by critic2 (12 atoms): 253 s on 8 vCPUs (AMD EPYC).", "a crystal's one-shot HSE06 single point in VASP, after one in r²SCAN+rVV10 (12 atoms): 276 s on 8 vCPUs (AMD EPYC).", "a molecule's r²SCAN+rVV10 relaxation in VASP, and its single points in the other functionals, 2 runs (3 to 4 atoms): 344 to 457 s each on 16 vCPUs (AMD EPYC, Intel Xeon).", "a search of the dopants' sites with the learned potential PET-MAD (83 atoms): 29 s on 8 vCPUs (AMD EPYC)."]}